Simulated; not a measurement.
{"formula": "BaSr3Ir", "space_group": "Cmcm", "property": "plasma frequency and Fermi velocity", "method": {"name": "r²SCAN+rVV10", "program": "The DFT code and BoltzTraP2 26.3.1", "known_error": "In our tests on 28 metals, its plasma frequencies missed the measured ones by 13% in the median and were mostly too high, most of all in the magnets Fe and FeSn, at 1.7 and 2.6 times the measured."}, "notes": ["BoltzTraP2 interpolated the bands from 565 irreducible k-points. The sums over the Fermi surface are at 300 K, without spin–orbit coupling. The plasma frequency is Drude's, unscreened. All electrons are taken to have one mean free path λ, which isn't calculated. Correlations that make electrons heavier are left out."], "caution": "The crystal's structure or ground state is in some doubt; see the notes after the results.", "structure": {"cell": {"a": 9.403, "b": 10.605, "c": 9.147}, "sites": [["Ba", "4c", 0, 0.2277, 0.25], ["Sr", "4c", 0, 0.7693, 0.25], ["Sr", "8e", 0.297, 0, 0], ["Ir", "4c", 0, 0.495, 0.25]], "relaxed_in": "r²SCAN+rVV10", "starting_structure": "a calculated one from the Alexandria database"}, "values": {"plasma_frequency_eV": 2.45, "rms_fermi_velocity_1e5_m_per_s": 4.13, "resistivity_times_mean_free_path_1e-16_ohm_m2": 34.9, "lowest_plasma_frequency_eV": 2.13, "highest_plasma_frequency_eV": 2.72, "resistivity_times_mean_free_path_along_best_axis_1e-16_ohm_m2": 28.7, "resistivity_times_mean_free_path_along_worst_axis_1e-16_ohm_m2": 44.8}, "ground_state": {"method": "r²SCAN+rVV10", "program": "dft", "energy_above_hull_meV_per_atom": 26, "magnetic_order": "none"}, "notes_on_the_results": {"notes": ["The plasma frequency is 2.72 eV along a, 2.46 along c and 2.13 along b, with a root mean square of 2.45. On their own k-mesh, these sums have 0.61 states per eV and atom at the Fermi level.", "The resistivity times λ is 28.7 × 10⁻¹⁶ Ω m² along a, 34.8 along c and 44.8 along b, with a harmonic mean of 34.9.", "The remaining notes are on the crystal's structure and ground state.", "Another structure of this formula, one from OQMD in space group P2_1, lies 10 meV per atom below the crystal."]}, "run_times": {"this_property": ["r²SCAN+rVV10 single point with band energies, 7 runs (10 atoms, 108 k-points): from 19 s (bands at 42 k-points) to 49 s (bands at 320 k-points) on 16 vCPUs (Intel Xeon), summing to 3.9 min.", "BoltzTraP2, band interpolation and Boltzmann transport, 4 runs (10 atoms, 7 bands): from 1 s (42 irreducible k-points) to 3 s (565 irreducible k-points) on 4 vCPUs (AMD EPYC), summing to 9 s.", "Together these used 62 vCPU-minutes."]}}